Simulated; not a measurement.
{"formula": "La3AgSiTe7", "space_group": "P6_3", "property": "spin–orbit splittings at the band edges", "method": {"name": "r²SCAN with spin–orbit coupling", "program": "dft", "known_error": "In our tests on 11 semiconductors with no atom heavier than tellurium, r²SCAN's split-off energies were typically 5% under the measured ones (in Carrier and Wei, arXiv:cond-mat/0403409), while its gaps are usually too narrow, and its spin splittings have had only one test against measurement (Sakano et al., arXiv:1205.3005)."}, "notes": ["The bands, and so the gap, were made self-consistent with spin–orbit coupling, with no atom moved.", "Coordinates of k are in the reciprocal axes of the conventional cell.", "The remaining notes are on the crystal's structure and ground state.", "r²SCAN+rVV10 puts Cu's and Ag's filled d levels too high, so such a compound's gap is typically 0.6 to 1.1 eV too narrow, and can close.", "With spin–orbit coupling a gap in r²SCAN+rVV10 is usually too narrow, so it needn't be nearer the real one than the gap without."], "caution": "The crystal's structure or ground state is in some doubt; see the notes after the results.", "values": {"r²SCAN_gap_without_the_coupling_eV": 1.29, "r²SCAN_gap_with_the_coupling_eV": 1.06, "valence_top_at": "near k = (0, 0, 0.08)", "conduction_bottom_at": "near k = (0, 0, 0.34)", "valence_spin_splitting_meV": 98, "valence_spin_splitting_coefficient_α_eV_Å": 0.26, "conduction_spin_splitting_meV": 1}, "structure": {"cell": {"a": 11.551, "c": 6.553}, "sites": [["Ag", "2a", 0, 0, 0], ["La", "6c", 0.1283, 0.3562, 0.0327], ["Si", "2b", "1/3", "2/3", 0.6221], ["Te", "2b", "1/3", "2/3", 0.2425], ["Te", "6c", 0.0962, 0.2672, 0.5195], ["Te", "6c", 0.1027, 0.5823, 0.7731]], "relaxed_in": "r²SCAN+rVV10", "starting_structure": "a guess, made by putting other elements into another crystal's structure, and relaxing or resizing it with learned potentials"}, "ground_state": {"method": "r²SCAN+rVV10", "program": "dft", "energy_above_hull_meV_per_atom": 0, "magnetic_order": "none"}, "notes_on_the_results": {"notes": ["Without the coupling, neither edge is a threefold level that lies clear of the other bands, so no split-off energy is given.", "Spins at the valence edge: the band's two branches lie 98 meV apart. The edge lies 0.080 Å⁻¹ from Γ, where time reversal makes them meet, and 17 meV higher than the band there. Near Γ they part by 2αk, with a linear coefficient α of 0.26 eV Å in every direction. The spins point towards the point or away from it, in a radial pattern, one way where k lies along [0 0 1] and the other way where it lies across that. Their component along any one axis makes up at most 43% of their squared length, with each direction of k weighted by its splitting squared. But the spin–orbit field that splits the branches keeps less to one axis than the spins do, since they follow it more fully along some axes than along others. The field's share, which is the largest α² over the sum of α² along α's three principal axes, is 40%, and counts as the overall share. Rashba's pattern makes up 11% of the spins' squared length, with the same weights.", "Spins at the conduction edge: the band's two branches lie within 1 meV of each other. The edge lies 0.150 Å⁻¹ from A, where time reversal makes them meet, and 204 meV lower than the band there. That is more than the splitting, so the edge has been moved by something else, and no linear coefficient describes it.", "The remaining notes are on the crystal's structure and ground state.", "The ground state's band edges weren't searched for again with spin–orbit coupling, so its gap with that may be too wide."]}, "run_times": {"this_property": ["r²SCAN single point (24 atoms, 16 k-points): 28 s on 4 vCPUs (AMD EPYC).", "r²SCAN single point (24 atoms, 96 k-points): 22 s on 16 vCPUs (AMD EPYC).", "r²SCAN single point with band energies, 2 runs (24 atoms, 16 k-points): 36 s (bands at 18 k-points) and 37 s (bands at 38 k-points) on 16 vCPUs.", "r²SCAN single point with band energies (24 atoms, 16 k-points, bands at 6 k-points): 47 s on 4 vCPUs (AMD EPYC).", "r²SCAN+SOC single point with band energies (24 atoms, 16 k-points, with a search for the band edges over many further k-points): 4.4 min on 16 vCPUs (AMD EPYC).", "Together these used 1.7 vCPU-hours."]}}